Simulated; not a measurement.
{"formula": "HgAl2Po4", "space_group": "I-4", "property": "effective masses", "method": {"name": "r²SCAN+rVV10 without spin–orbit coupling or phonons, as the bare bands' conductivity masses, averaged over each edge's carriers at 300 K", "program": "The DFT code and BoltzTraP2 26.3.1", "known_error": "In our tests on two lead chalcogenides, of whose gaps spin–orbit coupling takes much, masses without it were about four times the measured ones or more."}, "notes": ["A carrier's mass is the harmonic mean over directions.", "The distance to the next band is the least at one k-point, among the states within 0.1 eV of the edge.", "Spin–orbit coupling splits a degenerate valence top, and can make the holes' density-of-states mass lighter.", "The remaining notes are on the crystal's structure and ground state.", "Nearly all the compounds of Po from which the hull is built are copies of like elements' compounds, so a missing competing phase is likelier than usual.", "Without spin–orbit coupling, the gap in r²SCAN+rVV10 of a compound of Pb, Bi or Po can be far wider than the real one, as it is in PbTe and Bi₂Te₃.", "With spin–orbit coupling a gap in r²SCAN+rVV10 is usually too narrow, so it needn't be nearer the real one than the gap without."], "caution": "Some of these results are doubtful; see the notes after them.", "structure": {"cell": {"a": 6.339, "c": 12.167}, "sites": [["Hg", "2a", 0, 0, 0], ["Al", "2b", 0, 0, 0.5], ["Al", "2c", 0, 0.5, 0.25], ["Po", "8g", 0.2193, 0.254, 0.6409]], "relaxed_in": "r²SCAN+rVV10", "starting_structure": "a guess, made by putting other elements into another crystal's structure, with its cell estimated from like compounds, by learned potentials and a fit to DFT's volumes"}, "values": {"electron_mass_mₑ": 0.074, "electron_masses_by_direction_mₑ": {"in the ab plane": 0.058, "along c": 0.16}, "electron_density_of_states_mass_mₑ": 0.074, "effective_density_of_conduction_states_at_300_K_per_cm3": 5e+17, "conduction_bottom_at": "Γ", "distance_to_the_next_conduction_band_eV": 1.32, "hole_mass_mₑ": 0.45, "hole_masses_by_direction_mₑ": {"in the ab plane": 0.42, "along c": 0.51}, "hole_density_of_states_mass_mₑ": 0.98, "effective_density_of_valence_states_at_300_K_per_cm3": 2.4e+19, "valence_top_at": "Γ", "distance_to_the_next_valence_band_eV": 0.0}, "ground_state": {"method": "r²SCAN+rVV10", "program": "dft", "energy_above_hull_meV_per_atom": 0, "magnetic_order": "none"}, "notes_on_the_results": {"notes": ["Spin–orbit coupling, which is left out, takes much of HSE06's gap, so the real masses may be far from these, and even several times lighter.", "Two bands meet at the valence top, to within 5 meV.", "With spin–orbit coupling HSE06 leaves little or no gap, so the real crystal may be a semimetal without these band edges."]}, "run_times": {"this_property": ["r²SCAN+rVV10 single point with band energies (7 atoms, 5×5×5 k-mesh, bands at 39 k-points): 46 s on 4 vCPUs (Intel Xeon).", "r²SCAN+rVV10 single point with band energies, 5 runs (7 atoms, 5×5×5 k-mesh): from 19 s (bands at 264 k-points) to 48 s (bands at 320 k-points) on 16 vCPUs, summing to 3.1 min.", "BoltzTraP2, band interpolation and Boltzmann transport (7 atoms, 4 bands, 766 irreducible k-points): 24 s on 4 vCPUs (AMD EPYC).", "Together these used 55 vCPU-minutes."]}}